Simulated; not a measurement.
{"formula": "SrFePuO5", "space_group": "C2/c", "property": "effective masses", "method": {"name": "r²SCAN+U without spin–orbit coupling or phonons, as the bare bands' conductivity masses, averaged over each edge's carriers at 300 K", "program": "The DFT code and BoltzTraP2 26.3.1"}, "notes": ["A carrier's mass is the harmonic mean over directions.", "The distance to the next band is the least at one k-point, among the states within 0.1 eV of the edge.", "The moments are held in their order, which a real crystal may have lost at 300 K. Another order, even of nearly the same energy, can halve or double a heavy mass.", "Values are capped at 50 mₑ. A heavier mass is only rough, and the interpolation's noise can make it far too light.", "These masses can depend strongly on the U, and with the same U two codes differed by a quarter in one of our tests. Real carriers in such a crystal may hop as small polarons, which are left out.", "In reality an actinide's 5f bands are much changed by spin–orbit coupling and by correlation, which are left out, so the figures for any edge that is made of them are only a rough guide.", "The remaining notes are on the crystal's structure and ground state.", "A partly filled 5f shell has several states in r²SCAN, and a calculation can end in one that is up to 0.1 eV per atom above the lowest, with another gap and another ranking of the magnetic orders.", "r²SCAN puts the filled 5f levels of plutonium too high and the empty ones too low, so the real gap may be much wider than r²SCAN's, as it was by 1.5 to 2 eV in our tests of three dioxides.", "r²SCAN+U can choose the wrong magnetic order, or give one to a crystal that really has none."], "caution": "Some of these results are doubtful; see the notes after them.", "structure": {"cell": {"a": 7.111, "b": 9.647, "c": 7.774, "beta": 113.43}, "sites": [["Sr", "4e", 0, 0.3354, 0.25], ["Fe", "4e", 0, 0.6846, 0.25], ["Pu", "4a", 0, 0, 0], ["O", "4e", 0, 0.0813, 0.25], ["O", "8f", 0.1066, 0.2044, 0.6108], ["O", "8f", 0.1865, 0.4422, 0.9134]], "relaxed_in": "r²SCAN+U (U = 2.5 eV on Fe)", "starting_structure": "a calculated one from the Alexandria database"}, "values": {"electron_mass_mₑ": "over 50", "electron_masses_by_direction_mₑ": {"along c": 33, "normal to the bc plane": "over 50", "along b": "over 50"}, "electron_density_of_states_mass_mₑ": 24, "effective_density_of_conduction_states_at_300_K_per_cm3": 3e+21, "distance_to_the_next_conduction_band_of_its_spin_eV": 0.0, "hole_mass_mₑ": 4.4, "hole_masses_by_direction_mₑ": {"at 5° from c": 2.1, "at 5° from the normal to the bc plane": 4.7, "along b": "over 50"}, "hole_density_of_states_mass_mₑ": 5.2, "effective_density_of_valence_states_at_300_K_per_cm3": 3e+20, "distance_to_the_next_valence_band_of_its_spin_eV": 0.06}, "ground_state": {"method": "r²SCAN+U", "program": "dft", "energy_above_hull_meV_per_atom": 74, "magnetic_order": "antiferromagnetic"}, "notes_on_the_results": {"notes": ["Electrons: 32.9 mₑ along c, 1700 normal to the bc plane and 30000 along b, with a harmonic mean of 97. Their density-of-states mass, with all bands and valleys, is 24.4 mₑ. At the edge's own wavevector, the next band of its spin lies 0.07 eV higher. Among the states within 0.1 eV of the edge, that vertical distance falls to zero.", "Holes: 2.11 mₑ at 5° from c, 4.67 at 5° from the normal to the bc plane and over 590 along b, with a harmonic mean of 4.35. Their density-of-states mass, with all bands and valleys, is 5.23 mₑ. At the edge's own wavevector, the next band of its spin lies 0.12 eV lower. Among the states within 0.1 eV of the edge, that vertical distance falls to about 0.06 eV.", "The gap of these bands, 1.17 eV, is well under HSE06's, 2.67, so their edges may be other states than the real ones, or have other shapes.", "The magnetic cell is twice as large as the crystal's primitive cell. That folds the bands, so the next band can be the same one, brought from another wavevector.", "The remaining notes are on the crystal's structure and ground state.", "The ground state's moments on plutonium are the spins alone, without the orbital moments that spin–orbit coupling brings. The real moments on plutonium, and their order, may be quite different, or they may vanish."], "on_the_method": {"known_error": "We have no test on magnets or on bands as narrow as its electrons' and holes', whose masses depend strongly on the functional and the U, and whose real carriers often hop as small polarons."}}, "run_times": {"this_property": ["r²SCAN+U single point with band energies, 7 runs (32 atoms, 80 k-points, spin-polarised): from 7.6 min (bands at 1 k-point) to 17 min (bands at 160 k-points) on 16 vCPUs (Intel Xeon), summing to 76 min.", "BoltzTraP2, band interpolation and Boltzmann transport (32 atoms, 22 bands, 238 irreducible k-points): 6 s on 4 vCPUs (AMD EPYC).", "Together these used 20 vCPU-hours."]}}